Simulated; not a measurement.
{"formula": "BiO(IO3)", "space_group": "Pca2_1", "property": "the gap and the moments in a hybrid functional", "method": {"name": "a hybrid functional, starting from the crystal as relaxed in r²SCAN+rVV10", "program": "dft", "settings": {"hybrid": "PBE0"}, "run_in": "PBE0", "as_run": ["The DFT code calculated the crystal as relaxed in r²SCAN+rVV10, with no atom moved, in PBE0, which has 25% exact exchange at every range, with the rest of exchange and correlation from PBE."], "in_general": "Bands and any moments are made self-consistent in the hybrid from the ground state's magnetic order, with atoms held and without spin–orbit coupling. The less a crystal screens, the more exact exchange it needs. In our tests against 125 nonmagnetic solids' measured gaps, HSE06 was mostly nearer where PBE0 gave under 5 eV, which averaged 0.5 too wide. PBE0 was nearer above. Beyond 6.5 eV both fell short. The DFT code gives the levels and the moments, and our own scripts find the band edges among them.", "caveats": ["Spin–orbit coupling, which is left out, may narrow this gap. In our tests on 266 insulators with bismuth, pooled over methods from PBE and r²SCAN to hybrids and G₀W₀, it took 0.45 eV off the gap in the median, and up to 1.7."]}, "notes": ["The DFT code calculated the crystal as relaxed in r²SCAN+rVV10, with no atom moved, in PBE0, which has 25% exact exchange at every range, with the rest of exchange and correlation from PBE."], "values": {"band_gap_by_PBE0_in_eV": 4.25}, "structure": {"cell": {"a": 5.621, "b": 11.016, "c": 5.702}, "sites": [["Bi", "4a", 0.016, 0.1102, 0], ["I", "4a", 0.0021, 0.368, 0.4776], ["O", "4a", 0.1177, 0.2189, 0.3859], ["O", "4a", 0.1531, 0.7017, 0.227], ["O", "4a", 0.2398, 0.001, 0.7359], ["O", "4a", 0.2418, 0.4315, 0.1342]], "relaxed_in": "r²SCAN+rVV10", "starting_structure": "a measured one from the Crystallography Open Database"}, "notes_on_the_results": {"notes": ["Band gap (PBE0): 4.25 eV, indirect, from a point near k = (0.41, 0.49, 0) to the zone-boundary point k = (0, 0.5, 0). The least direct gap is 4.52 eV, at a point near k = (0.06, 0.5, 0). Spin–orbit coupling, which is left out, may narrow this gap. In our tests on 266 insulators with bismuth, pooled over methods from PBE and r²SCAN to hybrids and G₀W₀, it took 0.45 eV off the gap in the median, and up to 1.7. r²SCAN+rVV10's own gap is 2.77 eV, and its least direct gap is 3.02 eV. Here k is in the reciprocal axes of the conventional cell."]}, "run_times": {"this_calculation": ["PBE0 single point with band energies (24 atoms, 24 k-points, bands at 7 k-points): 2.0 min on 16 vCPUs (Intel Xeon)."]}}